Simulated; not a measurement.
{"formula": "Li2PtF6", "space_group": "P4_2/mnm", "property": "refractive index and optical absorption", "method": {"name": "r²SCAN by independent particles, moved to HSE06's gap, without excitons, local fields, phonons or spin–orbit coupling", "program": "dft", "known_error": "In our tests on 54 crystals with direct gaps over 1.2 eV, it missed the refractive index measured below the gap by 3% on average, while Abbe numbers were about a quarter too high, and absorption near the edge was often only half the measured."}, "notes": ["If p, d or f levels of Pt form a band edge, spin–orbit coupling mixes them, which can brighten a weak or forbidden transition, though not one that parity forbids.", "If this gap lies between the filled and the empty d levels of Pt, excitations within that shell can absorb light far below it.", "The onsets share the error of HSE06's gap. We have no test on such crystals, and in our tests on nine compounds of Pd, Pt or Ir without moments, none an oxide, fluoride or chloride, HSE06 missed the measured gap by 0.3 eV on average, either way.", "The remaining notes are on the crystal's structure and ground state.", "In our tests on compounds of Rh, Ir, Pd, Pt or Au with oxygen or a halogen, the gap in r²SCAN was typically 30 to 50% narrower than HSE06's, which may itself be too wide.", "With spin–orbit coupling a gap in r²SCAN is usually too narrow, so it needn't be nearer the real one than the gap without."], "caution": "Some of these results are doubtful; see the notes after them.", "values": {"refractive_index_at_long_wavelengths": 1.64, "electronic_permittivity": 2.68, "refractive_index_at_589_nm": 1.66, "refractive_index_at_589_nm_by_polarisation": {"across c": 1.63, "along c": 1.7}, "birefringence_at_long_wavelengths": 0.062, "birefringence_at_589_nm": 0.066, "abbe_number": 46, "onset_of_direct_absorption_at_1_per_μm_eV": 5.01, "onset_above_band_gap_eV": 0.21, "onset_of_direct_absorption_at_10_per_μm_eV": 5.26, "direct_absorption_at_589_nm_per_μm": 0, "efficiency_of_an_ideal_solar_cell_0.5_μm_thick_by_direct_absorption_percent": 0.0}, "measured": ["Measured: refractive index 1.566 (single crystal, least principal value).", "Measured: refractive index 1.61 (single crystal, middle principal value)."], "structure": {"cell": {"a": 4.624, "c": 9.117}, "sites": [["Li", "4e", 0, 0, 0.3366], ["Pt", "2a", 0, 0, 0], ["F", "4f", 0.2973, 0.2973, 0], ["F", "8j", 0.3063, 0.3063, 0.3379]], "relaxed_in": "r²SCAN", "starting_structure": "a calculated one from the Materials Project"}, "ground_state": {"method": "r²SCAN", "program": "dft", "energy_above_hull_meV_per_atom": 0, "magnetic_order": "none"}, "notes_on_the_results": {"notes": ["Every transition is moved up by 1.72 eV, which makes the least direct gap 4.83 eV, as in HSE06. The band gap in HSE06 is 4.80 eV, and without phonons nothing is absorbed between the two.", "The transition across r²SCAN's least direct gap, at M, is forbidden or nearly so: its Kane energy 2|p|²/m is under 0.01 eV. The first transition at that point whose mean Kane energy is 1 eV or more lies 2.77 eV higher.", "The polarisations' onsets lie close together: their spread, from where one reaches 1 per μm to where all do, is 0.08 eV.", "Up to 12 eV, the mean ε₂, smoothed, has peaks of 0.64 at 5.3 eV, 4.4 at 7.9 eV and 9.0 at 8.9 eV.", "Spin–orbit coupling, which is left out, narrows the least direct gap by 0.14 eV, and may move the onsets by as much.", "The remaining notes are on the crystal's structure and ground state.", "The crystal's relaxation began in space group P2_1/c with 18 atoms in the primitive cell, and ended within 0.03 Å of the higher symmetry of space group P4_2/mnm."]}, "run_times": {"this_property": ["HSE06 single point with band energies (18 atoms, 24 k-points, bands at 5 k-points): 16 s on 16 vCPUs (AMD EPYC).", "r²SCAN single point with independent-particle optics, 2 runs (18 atoms, 100 k-points): 16 s (1 k-point for the optics, 37 empty bands) and 7.1 min (57 empty bands) on 4 vCPUs (AMD EPYC).", "Together these used 34 vCPU-minutes."]}}